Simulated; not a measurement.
{"material": "amorphous Al₀.₅Sc₀.₅O₀.₉₁N₀.₃₉ on 4H-SiC", "family": "amorphous insulators on GaN and silicon carbide", "design": {"channel": "4H-SiC", "host": "Al", "guest": "Sc", "share": 0.5, "nitrogen": 0.3}, "what": "one cell of amorphous Al₀.₅Sc₀.₅O₀.₉₁N₀.₃₉", "formula": "Al26Sc26N20O48", "method": "Quenched from the melt with the learned potential PET-MAD, which also gave the vibrations, and relaxed with its cell in r²SCAN (our DFT code). The gap with vibrations is from one snapshot, so its difference from the gap at rest is noisy. A gap is at Γ. It passes over one filled level for every 20 anions, and up to as many empty ones that are spread over fewer than ten atoms. The optical permittivity is from r²SCAN in VASP.", "check_against_measurements": {"summary": "Barriers for holes were compared with 18 photoemission values from three groups, mostly of simple oxides on GaN. A change of insulator within one group's values was 0.63 eV off, against 1.03 eV for predicting no change, but among the metal oxides alone it was hardly better than predicting no change. Barriers for electrons failed the same check (1.6 eV off, no better than no change), and oxynitrides, the interface's own dipole and the other properties are unchecked.", "properties": {"barrier for holes": {"bar": "missed, with an error in a change of 0.63 eV, where 0.5 was allowed and predicting no change gives 1.03", "least_change_taken_as_resolved": "0.65 eV"}}, "failed": {"barrier for electrons": "an error in a change of 1.63 eV, against a bar of 0.50 and 1.60 for predicting no change"}}, "known_limit": "Against 12 measured cases on GaN and SiC, ten of this method's conduction edges were within about 0.8 eV, as often high as low. MgO's was about 3 eV too low, and that of an oxide of Al and Ti 1.5 eV too high. So a change in the barrier for electrons between insulators was no better than predicting none.", "caveats": ["By our own rule, a cell is partly crystallised if its cations' strongest Bragg peak is over half a perfect crystal's. Glassy ones have 0.15 to 0.4 of it, and some lie between.", "The hybrid's gaps of these glasses can miss those of real films by about 2 eV either way. Silica's is 9.9 eV against a measured 8.9 (Afanas'ev and Stesmans, 2000), and MgO's barriers on GaN are 2.3 eV for holes and 0.1 for electrons, against a measured 1.2 and 2.8 (Supardan and colleagues, 2019)."], "quench_ps": 13.8, "partly_crystallised": false, "gap_ev": {"r2scan": 3.372, "hse06": 4.261, "dielectric_dependent_pbe0": 4.978, "dielectric_dependent_pbe0_with_vibrations": 4.892}, "cations": {"Al": {"anions_around": 4.192, "median_bond_angstrom": 1.832}, "Sc": {"anions_around": 5.577, "median_bond_angstrom": 2.141}}, "largest_force_left_ev_angstrom": 0.044, "structure_from_learned_potential": {"lattice_angstrom": [[11.405, 0.0, 0.0], [0.0, 11.405, 0.0], [0.0, 0.0, 11.405]], "sites_fractional": [["N", 0.9279, 0.3151, 0.8835], ["O", 0.7014, 0.715, 0.709], ["N", 0.4245, 0.8001, 0.8013], ["O", 0.3719, 0.5535, 0.8312], ["N", 0.0126, 0.4602, 0.0712], ["O", 0.6392, 0.6986, 0.1974], ["O", 0.1561, 0.8814, 0.6965], ["Sc", 0.8131, 0.8889, 0.3669], ["Sc", 0.8288, 0.7241, 0.1111], ["Sc", 0.3125, 0.7092, 0.9115], ["O", 0.3817, 0.8282, 0.2723], ["N", 0.5115, 0.8942, 0.07], ["O", 0.1523, 0.6256, 0.2489], ["N", 0.5577, 0.2666, 0.5847], ["Al", 0.5159, 0.0514, 0.0222], ["N", 0.4926, 0.4266, 0.0253], ["Sc", 0.2792, 0.198, 0.1667], ["Al", 0.3104, 0.1879, 0.7058], ["Sc", 0.9584, 0.1728, 0.4816], ["Sc", 0.7632, 0.0792, 0.205], ["O", 0.9001, 0.0613, 0.3358], ["Sc", 0.0093, 0.644, 0.3658], ["Sc", 0.3397, 0.8807, 0.662], ["Al", 0.0684, 0.7812, 0.7765], ["Sc", 0.0785, 0.026, 0.7775], ["Sc", 0.7125, 0.6021, 0.3392], ["Al", 0.5311, 0.3605, 0.8766], ["O", 0.6779, 0.2966, 0.8718], ["O", 0.7794, 0.3924, 0.6539], ["Al", 0.8662, 0.4091, 0.5249], ["Al", 0.2328, 0.5259, 0.776], ["Al", 0.5439, 0.1211, 0.2818], ["Sc", 0.0784, 0.2887, 0.0101], ["O", 0.1298, 0.4342, 0.3479], ["Sc", 0.6002, 0.5803, 0.0616], ["Sc", 0.5289, 0.6443, 0.7608], ["Al", 0.33, 0.4554, 0.0428], ["O", 0.2449, 0.8242, 0.032], ["O", 0.2226, 0.8946, 0.4686], ["N", 0.6605, 0.2041, 0.3565], ["Sc", 0.0199, 0.5772, 0.6364], ["N", 0.7844, 0.8916, 0.168], ["Al", 0.8632, 0.028, 0.6549], ["N", 0.4242, 0.2483, 0.8148], ["O", 0.8329, 0.1044, 0.048], ["Al", 0.8227, 0.6966, 0.8116], ["O", 0.809, 0.1528, 0.5813], ["O", 0.5758, 0.6953, 0.9329], ["N", 0.2534, 0.3174, 0.0243], ["Sc", 0.0444, 0.2948, 0.7488], ["Al", 0.355, 0.5407, 0.5334], ["O", 0.0179, 0.045, 0.6044], ["Al", 0.5312, 0.9603, 0.4588], ["Al", 0.3341, 0.7938, 0.4083], ["N", 0.8909, 0.045, 0.8118], ["O", 0.29, 0.2296, 0.5551], ["O", 0.8293, 0.3435, 0.1933], ["O", 0.6191, 0.4478, 0.2438], ["Sc", 0.0053, 0.3363, 0.2624], ["O", 0.3461, 0.422, 0.4328], ["O", 0.5735, 0.009, 0.8781], ["Al", 0.7627, 0.4224, 0.8052], ["Al", 0.6152, 0.8577, 0.1913], ["O", 0.8169, 0.788, 0.9362], ["O", 0.1694, 0.6691, 0.8003], ["N", 0.8689, 0.5459, 0.82], ["O", 0.8817, 0.313, 0.3988], ["Al", 0.8595, 0.4823, 0.135], ["Al", 0.6692, 0.168, 0.5151], ["Sc", 0.3404, 0.9233, 0.141], ["O", 0.9159, 0.5549, 0.5041], ["O", 0.833, 0.9101, 0.5595], ["O", 0.2387, 0.0407, 0.26], ["O", 0.2385, 0.5782, 0.0215], ["Sc", 0.2584, 0.0664, 0.4436], ["O", 0.7654, 0.5541, 0.0388], ["O", 0.5991, 0.1223, 0.1322], ["Al", 0.2603, 0.5276, 0.3146], ["O", 0.0278, 0.9553, 0.1035], ["Sc", 0.6161, 0.4318, 0.6004], ["O", 0.435, 0.0852, 0.4049], ["O", 0.4384, 0.253, 0.2551], ["Sc", 0.8826, 0.9478, 0.9818], ["O", 0.0998, 0.6833, 0.5236], ["O", 0.3161, 0.6396, 0.421], ["O", 0.0172, 0.7107, 0.0648], ["Sc", 0.8106, 0.1859, 0.9004], ["N", 0.0826, 0.211, 0.1659], ["Sc", 0.0585, 0.0545, 0.2417], ["O", 0.7444, 0.7352, 0.4505], ["N", 0.8689, 0.5955, 0.2521], ["Al", 0.3129, 0.2038, 0.9267], ["N", 0.3595, 0.0949, 0.0398], ["Al", 0.0953, 0.8386, 0.0363], ["O", 0.7161, 0.4495, 0.4451], ["O", 0.4895, 0.5649, 0.5976], ["N", 0.1797, 0.1783, 0.8114], ["N", 0.9382, 0.7422, 0.6922], ["O", 0.3552, 0.4739, 0.2026], ["O", 0.0486, 0.8795, 0.8938], ["O", 0.1191, 0.1817, 0.4077], ["Al", 0.107, 0.591, 0.1056], ["Al", 0.7965, 0.7628, 0.595], ["Sc", 0.4401, 0.2683, 0.4544], ["Al", 0.4897, 0.3866, 0.1874], ["O", 0.4424, 0.844, 0.5115], ["Al", 0.5335, 0.8505, 0.9141], ["O", 0.9784, 0.8203, 0.3759], ["N", 0.6187, 0.96, 0.3217], ["Sc", 0.171, 0.3493, 0.4965], ["O", 0.6062, 0.477, 0.7869], ["O", 0.2337, 0.4972, 0.6236], ["Sc", 0.0555, 0.8512, 0.5341], ["Sc", 0.5299, 0.106, 0.7233], ["Al", 0.9728, 0.4715, 0.909], ["O", 0.1065, 0.4492, 0.8203], ["N", 0.015, 0.3439, 0.5833], ["Al", 0.7301, 0.3443, 0.32], ["N", 0.3738, 0.0465, 0.6693], ["O", 0.6103, 0.0315, 0.5722]]}, "structure_after_r2scan": {"lattice_angstrom": [[11.244, -0.048, 0.088], [-0.048, 11.557, -0.142], [0.088, -0.142, 11.351]], "sites_fractional": [["N", 0.9143, 0.3219, 0.8814], ["O", 0.7014, 0.7133, 0.7135], ["N", 0.4268, 0.7999, 0.7953], ["O", 0.3725, 0.5515, 0.8253], ["N", 0.0121, 0.4606, 0.0707], ["O", 0.6366, 0.7008, 0.1977], ["O", 0.159, 0.8789, 0.6966], ["Sc", 0.813, 0.8886, 0.3695], ["Sc", 0.8284, 0.7227, 0.1106], ["Sc", 0.3239, 0.7044, 0.9149], ["O", 0.3821, 0.8263, 0.2673], ["N", 0.5137, 0.899, 0.0681], ["O", 0.1512, 0.6229, 0.2507], ["N", 0.5574, 0.2693, 0.5873], ["Al", 0.5165, 0.0525, 0.0216], ["N", 0.4938, 0.4233, 0.0253], ["Sc", 0.2772, 0.1986, 0.1686], ["Al", 0.3052, 0.1889, 0.7077], ["Sc", 0.9597, 0.1739, 0.4799], ["Sc", 0.7625, 0.0758, 0.2107], ["O", 0.8992, 0.0581, 0.3392], ["Sc", 0.0058, 0.6469, 0.3662], ["Sc", 0.3419, 0.8816, 0.6587], ["Al", 0.0716, 0.7803, 0.7765], ["Sc", 0.0813, 0.0237, 0.7791], ["Sc", 0.7063, 0.6025, 0.3407], ["Al", 0.5316, 0.3596, 0.8745], ["O", 0.6728, 0.2869, 0.862], ["O", 0.7833, 0.3896, 0.6522], ["Al", 0.8702, 0.4074, 0.5226], ["Al", 0.2303, 0.5243, 0.7758], ["Al", 0.542, 0.1252, 0.2809], ["Sc", 0.0793, 0.288, 0.0051], ["O", 0.1337, 0.431, 0.3461], ["Sc", 0.5942, 0.5801, 0.0632], ["Sc", 0.5306, 0.6414, 0.7601], ["Al", 0.3302, 0.453, 0.0444], ["O", 0.2468, 0.8216, 0.0295], ["O", 0.2253, 0.8943, 0.4675], ["N", 0.6597, 0.2064, 0.3583], ["Sc", 0.0216, 0.5803, 0.6354], ["N", 0.7867, 0.8901, 0.1657], ["Al", 0.8651, 0.0323, 0.6559], ["N", 0.4205, 0.2498, 0.8137], ["O", 0.8363, 0.103, 0.053], ["Al", 0.8271, 0.6936, 0.8104], ["O", 0.8103, 0.1538, 0.584], ["O", 0.5485, 0.6927, 0.9422], ["N", 0.2541, 0.3153, 0.0291], ["Sc", 0.0354, 0.2873, 0.7475], ["Al", 0.3562, 0.5427, 0.5332], ["O", 0.0224, 0.0478, 0.6046], ["Al", 0.5313, 0.965, 0.4561], ["Al", 0.3363, 0.7928, 0.4049], ["N", 0.8941, 0.0505, 0.8139], ["O", 0.2885, 0.2315, 0.5586], ["O", 0.8254, 0.3486, 0.1911], ["O", 0.6163, 0.4492, 0.2481], ["Sc", 0.0032, 0.343, 0.2564], ["O", 0.3504, 0.4222, 0.4344], ["O", 0.5741, 0.011, 0.8753], ["Al", 0.7736, 0.4145, 0.8065], ["Al", 0.614, 0.8582, 0.1896], ["O", 0.8129, 0.7853, 0.9369], ["O", 0.1652, 0.6647, 0.8028], ["N", 0.8801, 0.5465, 0.8118], ["O", 0.8832, 0.311, 0.3951], ["Al", 0.855, 0.4837, 0.1321], ["Al", 0.6705, 0.1713, 0.5169], ["Sc", 0.3391, 0.9241, 0.1407], ["O", 0.9236, 0.549, 0.5002], ["O", 0.8295, 0.9128, 0.5641], ["O", 0.239, 0.0408, 0.259], ["O", 0.2421, 0.5754, 0.0217], ["Sc", 0.2569, 0.0661, 0.4462], ["O", 0.762, 0.5527, 0.0345], ["O", 0.5996, 0.1236, 0.1324], ["Al", 0.2598, 0.5287, 0.3157], ["O", 0.03, 0.9527, 0.1054], ["Sc", 0.6195, 0.4322, 0.6046], ["O", 0.4345, 0.0871, 0.4037], ["O", 0.4365, 0.2544, 0.2554], ["Sc", 0.8814, 0.9461, 0.9875], ["O", 0.1014, 0.6867, 0.521], ["O", 0.321, 0.6395, 0.4206], ["O", 0.0187, 0.7092, 0.0657], ["Sc", 0.8044, 0.1833, 0.9073], ["N", 0.0784, 0.2123, 0.1628], ["Sc", 0.0581, 0.0586, 0.2409], ["O", 0.7472, 0.7347, 0.4533], ["N", 0.8645, 0.5972, 0.2507], ["Al", 0.3129, 0.2021, 0.9286], ["N", 0.3583, 0.095, 0.0389], ["Al", 0.0955, 0.8364, 0.0347], ["O", 0.7181, 0.451, 0.4462], ["O", 0.4926, 0.5638, 0.598], ["N", 0.1733, 0.1792, 0.8183], ["N", 0.9391, 0.7468, 0.6898], ["O", 0.3569, 0.4757, 0.2033], ["O", 0.0468, 0.8785, 0.8946], ["O", 0.1227, 0.1796, 0.405], ["Al", 0.1077, 0.5911, 0.1055], ["Al", 0.7948, 0.7679, 0.599], ["Sc", 0.4415, 0.2701, 0.4567], ["Al", 0.4886, 0.386, 0.1877], ["O", 0.4465, 0.8462, 0.506], ["Al", 0.5326, 0.8526, 0.9116], ["O", 0.9779, 0.8209, 0.3773], ["N", 0.6213, 0.9638, 0.3191], ["Sc", 0.1733, 0.349, 0.4948], ["O", 0.6123, 0.4759, 0.7919], ["O", 0.2281, 0.5019, 0.6209], ["Sc", 0.0569, 0.8506, 0.5352], ["Sc", 0.5278, 0.1109, 0.725], ["Al", 0.9768, 0.4729, 0.9074], ["O", 0.1133, 0.4355, 0.8251], ["N", 0.0159, 0.3388, 0.5821], ["Al", 0.7285, 0.346, 0.3203], ["N", 0.3677, 0.048, 0.6694], ["O", 0.6082, 0.0378, 0.5705]]}, "run_times": ["r²SCAN and HSE06 on the channel's crystal in our DFT code (8 atoms): 8 s on 16 vCPUs (Intel Xeon).", "melt, quench and vibrations of the glass with PET-MAD, 6 runs (120 atoms): 1,239 to 2,184 s each on 4 vCPUs (AMD EPYC, Intel Xeon).", "r²SCAN relaxation of the glass in our DFT code, 6 runs (120 atoms): 134 to 387 s each on 16 vCPUs (AMD EPYC).", "levels of the glass in our DFT code, once with HSE06 and twice with dielectric-dependent PBE0, 6 runs (120 atoms): 192 to 407 s each on 16 vCPUs (AMD EPYC).", "melt and quench of the insulator on the channel with PET-MAD, 10 runs (289 atoms): 749 to 1,303 s each on 16 vCPUs (AMD EPYC, Intel Xeon).", "r²SCAN relaxation of the stack in our DFT code, 10 runs (385 atoms): 165 to 836 s each on 16 vCPUs (AMD EPYC, Intel Xeon)."]}